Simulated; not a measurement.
{"formula": "Y6CuBi2", "space_group": "P-62m", "property": "magnetic ground state among collinear orders", "method": {"name": "r²SCAN+rVV10", "program": "dft", "known_error": "On metals with no moment on V to Ni or in an f shell in our tests, it told rightly whether a magnet has a net moment or is an antiferromagnet in 4 of 7, gave moments to 7 of 18 that have no magnetic order, and made weak magnets' moments several times too large. Its competing phases and elements may have used any of our builds. Put on one zero, their energies agreed within 0.13 meV per atom in nine of ten, but about one magnetic run in fifty ended in another state."}, "notes": ["The moments are spins alone, and a site's is that within a sphere whose radius is about 0.4 of its atom's shortest bond.", "A label such as Y1 counts that element's sites, in the structure's order.", "The values with spin–orbit coupling rest on a further run, with no atom moved and the spins started along c. All the others leave it out.", "The polarisation is averaged over about 0.1 eV.", "r²SCAN+rVV10 can give a metal moments that are too large, or that the real one lacks, and can choose the wrong order."], "caution": "Some of these results are doubtful; see the notes after them.", "structure": {"cell": {"a": 8.367, "c": 4.17}, "sites": [["Y", "3f", 0.4051, 0, 0], ["Y", "3g", 0.7621, 0, 0.5], ["Cu", "1a", 0, 0, 0], ["Bi", "2d", "1/3", "2/3", 0.5]], "relaxed_in": "r²SCAN+rVV10", "starting_structure": "a calculated one from the Alexandria database"}, "values": {"magnetic_order": "ferromagnetic", "kind_of_order_is_decided_in_this_method": true, "net_moment_μB_per_formula_unit": 5.33, "magnetisation_T": 0.25, "site_moments_μB": {"Y1": 0.44, "Y2": 0.3, "Cu": 0.07, "Bi": -0.03}, "spin_polarisation_at_fermi_level_percent": 37, "with_spin_orbit": {"sizes_of_spin_moments_μB": {"Y": {"from": 0.3, "to": 0.44}}, "net_spin_moment_μB_per_formula_unit": 5.41}, "without_it_on_the_same_k_points": {"sizes_of_spin_moments_μB": {"Y": {"from": 0.3, "to": 0.44}}, "net_spin_moment_μB_per_formula_unit": 5.39}, "list_of_orders": [{"order": "parallel spins", "energy_meV_per_magnetic_atom": 0}, {"order": "parallel spins (0.4 μB on only half of the Y)", "energy_meV_per_magnetic_atom": 15.9}, {"order": "spins opposed in none of the Y1–Y2 pairs at 3.61 Å, none of the Y2–Y2 pairs at 4.17 Å and 2/3 at 5.65 Å (0.3 μB on only 2/3 of the Y)", "energy_meV_per_magnetic_atom": 19.8}]}, "ground_state": {"method": "r²SCAN+rVV10", "program": "dft", "energy_above_hull_meV_per_atom": 0}, "notes_on_the_results": {"notes": ["By their coarse meshes of k-points, the list's energies can be several meV off.", "This is the lowest state found from 11 collinear starts. The list's distances and energies, per Y, are from rougher runs with fewer k-points, on the structure relaxed from parallel spins. With the two compared states relaxed and with the full k-points, the best other state lies 15.6 meV per Y higher. The list leaves out further states, from +46 up."]}}